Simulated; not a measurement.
{"property": "core-level binding energies and their shifts (XPS)", "surface": "bare C54-TiSi₂(001)", "species": "SiH4 (silane), adsorbed whole. 2 of its H are each bonded to 1 Ti of the surface; its Si is bonded to 1 Ti of the surface.", "series": ["Core levels after adsorption of the hydrides of Si, P, S and Cl on bare C54-TiSi₂(001), changing the element", "Core levels after adsorption of the chlorosilanes on bare C54-TiSi₂(001), changing the number of Cl", "Core levels after adsorption of the methylsilanes on bare C54-TiSi₂(001), changing the number of methyl groups", "Core levels after adsorption of the dimethylaminosilanes on bare C54-TiSi₂(001), changing the number of amino groups", "Core levels after adsorption of SiHx on bare C54-TiSi₂(001), changing the number of H", "Core levels after adsorption of the compounds SiX4 on bare C54-TiSi₂(001), changing the ligands", "Core levels after adsorption of the compounds MH4 on bare C54-TiSi₂(001), changing the central atom M", "Core levels after adsorption of SiH4 on bare silicides and aluminides, changing the compound"], "slab": "The slab was cut from the bulk crystal, with 4 atomic layers. The lowest 2 are held at the bulk's places. Here its cell has 32 Ti, 65 Si and 4 H in all, on 1.57 nm², which makes 0.64 of the added species per nm². This four-layer slab takes a slight (2×1) distortion, which is calculated and not a measured one. The clean face is metastable, as a rearranged form of a slab of 96 atoms lies about 1.1 eV lower in r²SCAN+rVV10.", "definition": "A binding energy is the energy that takes one electron out of that atom's core shell, with the other electrons relaxed and the nuclei held, as in the main line of an X-ray photoelectron spectrum (XPS). It counts from the Fermi level. For a shift from a gas, the clean face's work function is added. A shift is this line less the other, so that a positive one is a higher binding energy. Its initial-state part is the change in the depth of the shell's Kohn–Sham level without a hole, and its final-state part is the rest, which is negative where the hole is better screened. Satellites, multiplets and vibrations are left out.", "method": "Plane-wave PAW DFT in VASP 6.6.1, in r²SCAN, RPBE and PBEsol, all on that one structure, with a cutoff of 450 eV, real-space projectors, Gaussian smearing of 0.15 eV, a Γ-centred 3×3 mesh, and the Coulomb kernel cut off across the vacuum. The PAW files are Ti_sv, Si_GW and H. Each energy is the difference of two self-consistent total energies, with and without the hole (ΔSCF). The hole is spherical and has no spin, and the rest of the core is frozen. The runs have no spin. The electron goes to the Fermi level. Our own classical correction, for a charge and its mirror image with the calculated dipole, takes out the repulsion of the hole's periodic images. Charges are Bader's, from critic2, and count the hole's own. They're only a rough guide to a shift, since a hole makes its atom's basin swell, and the border between two atoms of one element moves easily. So a species' gain of Bader electrons overstates what the hole draws from the slab, most of all where its atom is bonded to the surface. A bond here is a distance within about 0.4 Å of the sum of two covalent radii. For H that is 0.3 Å, but one of the species' that bridges to the surface stays bonded until it's about a fifth further off than in the free molecule.", "scale": "The calculation gives only differences, so each functional is made to match one measured line of each element, which no shift depends on: Si 2p3/2 at 107.1 eV in SiH4 gas (our estimate from the 107.3 eV that Ozaki et al., 2016 give for Si 2p, which we take for the doublet's centre); Ti 2p3/2 at 453.8 eV from the Fermi level in titanium (as given by the X-Ray Data Booklet).", "known_errors": "Our lab check was on faces of metals, clean and with atoms or small molecules. r²SCAN missed 19 measured shifts of the substrate's own top atoms by 0.07 eV on average, or 20% of their mean size (RPBE by 0.06 eV and PBEsol by 0.06 eV), and by 0.1 at most, and had the right sign in 15 of the 15 of 0.2 eV or more. It missed 34 binding energies by 0.20 eV on average, or 0.05% (RPBE by 0.26 eV and PBEsol by 0.27 eV), and by 0.7 at most. In a change of those from one species or surface to another it missed by 0.29 eV, or 23% of the changes' mean size. That met our own marks. It had no case like this one, with such a species on this sort of substrate, so these values' errors may be larger. The scale of Ti is set in a metallic crystal, and carries over to other materials less well. On such scales r²SCAN's binding energies of gases were off from measurements by -0.1 to +0.1 eV for Sn, -1.2 to -0.3 eV for Ti, -1.1 to -0.3 eV for Cr, +0.3 to +0.4 eV for Fe and +0.2 to +0.9 eV for Co (at most 0.3%), and no other element was tested. A distance between such a line and another element's has that error too, and shifts between like compounds should be surer. On the molecules by which we chose the PAW files, r²SCAN's shifts differed on average from those of all-electron PySCF, whose whole core relaxes, by 0.18 eV for Si (7%; 6 molecules; 0.11 eV in the final-state part alone) and 0.09 eV for Ti (3%; 3 molecules; 0.10 eV in the final-state part alone). In tests on Al, Cu or Ru, a line moved by 0.02 eV on average and 0.07 at most with the holes twice as far apart, at the same coverage (6 holes, in PBEsol); by 0.01 eV on average and 0.02 at most with a finer k-mesh (6 holes, in PBEsol); by 0.04 eV on average and 0.14 at most with a cutoff of 600 eV and exact projectors (6 holes, in r²SCAN). At the top of a tall species the holes' distance moved one by 0.11 eV. No thicker slab of a metal was tested. No shift of a surface species from a free molecule was checked against measurements, and such a one also has the error of the face's vacuum level. The lines are for this coverage, and include the field of the species in the other cells. In three PBEsol tests outside metals, a quarter of the coverage moved a line by 0.14 to 0.37 eV, or 14 to 27% of the species' change to the vacuum level. A line also depends on its structure: bonds 0.02 Å shorter moved one molecule's Hf 4f by 0.22 eV.", "substrate": {"about": "Its own lines are of a hole in a supercell of 108 atoms of the bulk crystal, at the slab's calculated lattice. The scales' crystals have lattices of their own, so even a pure metal's line can differ a little from the one that sets its scale.", "binding_energy_eV": {"Ti 2p3/2": {"r²SCAN": 453.35, "RPBE": 453.39, "PBEsol": 453.36}, "Si 2p3/2": {"r²SCAN": 98.97, "RPBE": 99.08, "PBEsol": 99.16}}, "clean_face's_work_function_eV": {"r²SCAN": 3.76, "RPBE": 3.66, "PBEsol": 3.84}, "work_function_with_the_species_in_r²SCAN_eV": 4.11}, "lines": [{"line": "Si 2p3/2", "atom": "Si1", "which_is": "Si in SiH4, bonded to 4 H, and to Ti of the surface", "atoms_like_it_with_itself": 1, "bond_lengths_ang": {"H": [1.5, 1.5, 1.69, 1.73], "surface Ti": [2.65]}, "height_over_the_clean_face's_outermost_heavy_atom_ang": 2.0, "binding_energy_eV": {"r²SCAN": 99.92, "RPBE": 99.94, "PBEsol": 99.96}, "shifts": [{"from": "the substrate's own line", "eV": {"r²SCAN": 0.95, "RPBE": 0.87, "PBEsol": 0.8}, "initial-state_part_in_r²SCAN_eV": 0.3, "final-state_part_in_r²SCAN_eV": 0.65}, {"from": "free SiH4's Si bonded to 4 H", "eV": {"r²SCAN": -3.42, "RPBE": -3.5, "PBEsol": -3.29}, "initial-state_part_in_r²SCAN_eV": 0.05, "final-state_part_in_r²SCAN_eV": -3.47}], "in_r²SCAN": {"bader_charge_without_and_with_the_hole_e": [1.86, 0.9], "species'_gain_of_bader_electrons_with_the_hole": 0.92, "correction_for_the_hole's_images_already_included_eV": -0.01}}, {"line": "Ti 2p3/2", "atom": "Ti2", "which_is": "surface Ti bonded to H and 7 Si, and to Si of the species", "atoms_like_it_with_itself": 1, "bond_lengths_ang": {"H": [1.85], "Si": "2.59 to 2.95", "species Si": [2.65]}, "height_over_the_clean_face's_outermost_heavy_atom_ang": 0.1, "binding_energy_eV": {"r²SCAN": 453.89, "RPBE": 453.89, "PBEsol": 453.83}, "shifts": [{"from": "the substrate's own line", "eV": {"r²SCAN": 0.54, "RPBE": 0.49, "PBEsol": 0.47}, "initial-state_part_in_r²SCAN_eV": 0.78, "final-state_part_in_r²SCAN_eV": -0.24}], "in_r²SCAN": {"bader_charge_without_and_with_the_hole_e": [1.3, 0.9], "correction_for_the_hole's_images_already_included_eV": 0.0}}, {"line": "Ti 2p3/2", "atom": "Ti3", "which_is": "surface Ti bonded to H and 8 Si", "atoms_like_it_with_itself": 1, "bond_lengths_ang": {"H": [1.93], "Si": "2.59 to 2.83"}, "height_over_the_clean_face's_outermost_heavy_atom_ang": 0.1, "binding_energy_eV": {"r²SCAN": 453.95, "RPBE": 453.94, "PBEsol": 453.89}, "shifts": [{"from": "the substrate's own line", "eV": {"r²SCAN": 0.59, "RPBE": 0.54, "PBEsol": 0.53}, "initial-state_part_in_r²SCAN_eV": 0.91, "final-state_part_in_r²SCAN_eV": -0.32}], "in_r²SCAN": {"bader_charge_without_and_with_the_hole_e": [1.29, 0.89], "correction_for_the_hole's_images_already_included_eV": 0.0}}], "agreement_of_the_functionals": {"shifts_whose_sign_they_agree_on": 4, "shifts_whose_sign_they_disagree_on": 0, "their_mean_span": "0.12 eV, or 8% of the shifts' mean size"}, "clean_face's_top_atoms'_binding_energies_in_r²SCAN_eV": ["Si bonded to 2 Si and 4 Ti, 0.1 Å deep: 99.04", "Ti bonded to 8 Si, 0.1 Å deep: 453.74", "Ti bonded to 10 Si, 2.2 Å deep: 453.35", "Ti bonded to 10 Si, 2.1 Å deep: 453.68", "Si bonded to 2 Si and 5 Ti, 2.2 Å deep: 99.11"], "structure": {"about": "In Å, with z along the outward normal. The atoms with lines are numbered, and the rest of the species and the slab's nearest atoms follow.", "cell_ang": [[12.547, 0.0, 0.0], [-1.763, 12.492, 0.0], [0.0, 0.0, 20.0]], "atoms": ["Si1 0.00 0.00 0.00", "Ti2 -1.72 -0.63 -1.92", "Ti3 2.41 0.88 -1.97", "H -0.33 1.15 0.90", "H 1.58 0.55 -0.26", "H -1.64 -0.56 -0.08", "H 0.47 -1.11 0.89", "Si 2.01 2.20 -4.17", "Si 0.74 -1.40 -2.13", "Si 3.27 -1.59 -2.09", "Si -0.26 1.54 -2.14", "Si 2.96 -0.41 -4.19", "Si -1.48 -2.03 -4.16", "Si -2.44 0.59 -4.18", "Si -2.79 1.81 -2.08", "Si 4.30 2.84 -2.03", "Si 5.12 0.46 -2.03", "Si 1.55 3.56 -2.02", "Si -3.51 -2.82 -2.09", "Si -0.96 -3.48 -1.97", "Ti 0.26 0.09 -4.20", "Si -4.83 -0.08 -2.11", "Ti 4.75 1.66 -4.25", "Ti -4.23 -1.47 -4.18"]}, "run_times": ["the ground state of a slab in VASP, in PBEsol and then RPBE and then r²SCAN (101 atoms): 2,928 s on 16 vCPUs (Intel Xeon).", "a core hole of a slab in VASP, in PBEsol and then RPBE and then r²SCAN, 3 runs (101 atoms): 2,250 to 5,049 s each on 16 vCPUs (AMD EPYC)."]}